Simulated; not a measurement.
{"formula": "Ba3GaAs3", "space_group": "Cmce", "property": "relaxed structure and formation energy", "method": {"name": "r²SCAN+rVV10", "program": "dft"}, "notes": ["A learned potential took the relaxation's first steps, and DFT finished it. No distortion of lower symmetry was looked for, except any that an order of spins or orbitals brings, so the crystal may be unstable against one.", "The hull is built from a list of measured and predicted phases of these elements, in the same method. Most of those were relaxed by a learned potential and then loosely by DFT, which in a few left the potential's cell as it was.", "A label such as Ba1 counts that element's sites, in the structure's order.", "The formation energy is relative to bcc Ba, α-Ga and grey As."], "caution": "Some of these results are doubtful; see the notes after them.", "structure": {"cell": {"a": 19.939, "b": 6.829, "c": 13.324}, "sites": [["Ba", "8f", 0, 0.1783, 0.1494], ["Ba", "16g", 0.1748, 0.1925, 0.8708], ["Ga", "8d", 0.4153, 0, 0], ["As", "8f", 0, 0.2002, 0.4022], ["As", "16g", 0.1577, 0.1953, 0.6185]], "relaxed_in": "r²SCAN+rVV10", "before_relaxation": {"source": "a calculated one from the Alexandria database", "space_group": "Cmce", "cell": {"a": 20.247, "b": 6.911, "c": 13.48}, "sites": [["Ba", "8f", 0, 0.1781, 0.1481], ["Ba", "16g", 0.1754, 0.1945, 0.8709], ["Ga", "8d", 0.4152, 0, 0], ["As", "8f", 0, 0.1985, 0.4009], ["As", "16g", 0.1578, 0.1982, 0.6185]]}}, "values": {"formation_energy_eV_per_atom": -1.243, "energy_above_hull_meV_per_atom": 0, "cohesive_energy_eV_per_atom": 3.94, "band_gap_eV": 0.77, "gap_is_direct": true, "least_direct_gap_eV": 0.77, "density_g_per_cm3": 5.17, "volume_Å3_per_atom": 32.4, "magnetic_order": "none", "dimensions_of_bonding": 3, "is_polar": false, "nearest_neighbours_Å": {"Ga–As": 2.53, "Ba–Ga": 3.26, "Ba–As": 3.29}, "neighbours": {"Ba1": "6 As at 3.29 to 3.63 Å and 2 Ga at 3.41 Å [BaAs₆ octahedron, uneven bonds, angles 65 to 104°]", "Ba2": "1 Ga at 3.26 Å and 6 As at 3.34 to 3.59 Å [BaAs₆ octahedron, angles 72 to 100°]", "Ga": "4 As at 2.53 Å and 2 Ba at 3.26 Å [GaAs₄ tetrahedron, angles 96 to 115°]", "As1": "2 Ga at 2.53 Å (84° apart) and 6 Ba at 3.34 to 3.63 Å", "As2": "1 Ga at 2.53 Å and 6 Ba at 3.29 to 3.45 Å"}, "shortest_distances_of_other_pairs_Å": {"Ga–Ga": 3.38}, "lowest_mixture_of_other_formulas": [{"formula": "Ba7Ga4As9", "space_group": "Pmmn", "share_of_atoms": 0.544, "formation_energy_eV_per_atom": -1.121, "structure_is_from": "the Materials Project"}, {"formula": "Ba5As4", "space_group": "Cmce", "share_of_atoms": 0.413, "formation_energy_eV_per_atom": -1.375, "structure_is_by_analogy": true}, {"formula": "BaGa4", "space_group": "I4/mmm", "share_of_atoms": 0.043, "formation_energy_eV_per_atom": -0.527, "structure_is_from": "the Materials Project"}], "energy_above_that_mixture_meV_per_atom": -42}, "measured": ["Measured on Ba3GaAs3 (orthorhombic): density 5.17 g/cm³ (200 K, calculated from X-ray cell).", "Measured on Ba3GaAs3 (Pnma): volume 32.41 Å³/atom (200 K, diffraction)."], "notes_on_the_results": {"notes": ["Through its 6 As, Ba1 shares faces with 2 Ga, edges with 12 Ba, and corners with 6 Ba (Ba–As–Ba 157 to 168°) and 4 Ga. Through its 6 As, Ba2 shares a face with 1 Ga, edges with 12 Ba, and corners with 6 Ba (Ba–As–Ba 153 to 168°) and 4 Ga. Through its 4 As, Ga shares faces with 4 Ba, an edge with 1 Ga, and corners with 12 Ba.", "Another structure of this formula, a measured one (COD 1540503) in space group Pnma, is level with the crystal, and has nearly the same volume.", "The relaxed crystal is itself among the listed phases, one built by analogy with a form of Ba₃AlAs₃.", "No moments survive from a start with parallel spins.", "The band gap is direct, at Γ.", "At its size, the gap in r²SCAN+rVV10 is typically 20 to 40% too narrow, by our tests, and can be under half the real one."], "on_the_method": {"known_error": "On compounds with a large volume per atom in our tests, it missed measured formation enthalpies by 0.06 eV per atom and volumes by 1.7% on average. Its competing phases and elements may have used any of our builds. Put on one zero, their energies agreed within 0.13 meV per atom in nine of ten, but about one magnetic run in fifty ended in another state."}}, "run_times": {"relaxation_and_ground_state": ["The learned potential PET-MAD, first guess at the structure, which DFT may not use (28 atoms): 15 s on 4 vCPUs (Intel Xeon).", "r²SCAN+rVV10 single point, 2 runs (28 atoms): 13 s (12 k-points, spin-polarised) and 25 s (48 k-points) on 16 vCPUs.", "r²SCAN+rVV10 relaxation (28 atoms, 24 k-points, 5 steps): 14 s on 16 vCPUs (AMD EPYC).", "r²SCAN+rVV10 single point with band energies, 2 runs (28 atoms, 45 k-points): 13 s (bands at 8 k-points) and 29 s (bands at 49 k-points) on 16 vCPUs (AMD EPYC).", "Together these used 26 vCPU-minutes."]}}